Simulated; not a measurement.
{"formula": "Ag4Br5F2", "space_group": "C2/m", "property": "Bader charges", "method": {"name": "r²SCAN+rVV10, with Bader's analysis of the density", "program": "our DFT code", "known_error": "In our tests on over 100 crystals, our DFT code's and VASP's mean charges of an element differed by 0.01 e in the median, and by about 0.3 e at most, in perchlorates, where our DFT code's match a calculation with all the electrons."}, "notes": ["Sites are numbered by element in the order of the structure's list, and are given only where an element's atoms differ by 0.05 e or more.", "A Bader charge is not an oxidation state: in a salt it's usually smaller, and in an alloy it also counts how the atoms share the space.", "Our own script averages the atoms' charges, and gives any maximum of the density on a bond between two like atoms of a non-metal or metalloid to those atoms.", "Electrons between the atoms, as in an electride, count as an atom's unless the density has a maximum there.", "The remaining notes are on the crystal's structure and ground state.", "Without a U, r²SCAN+rVV10 can turn an insulating oxide or halide with moments into a metal.", "r²SCAN+rVV10 can give a metal moments that are too large, or that the real one lacks, and can choose the wrong order."], "structure": {"cell": {"a": 13.011, "b": 3.721, "c": 10.584, "beta": 97.35}, "sites": [["Ag", "4i", 0.2082, 0, 0.661], ["Ag", "4i", 0.3669, 0, 0.0567], ["Br", "2a", 0, 0, 0], ["Br", "4i", 0.155, 0, 0.35], ["Br", "4i", 0.431, 0, 0.3342], ["F", "4i", 0.2224, 0, 0.8949]], "relaxed_in": "r²SCAN+rVV10", "starting_structure": "a calculated one from the Alexandria database"}, "values": {"mean_charges_e": {"Ag": 0.75, "Br": -0.31, "F": -0.73}, "charges_of_unlike_sites_e": {"Ag1": 0.7, "Ag2": 0.8}, "mean_basin_volumes_Å3": {"Ag": 18.0, "Br": 30.9, "F": 13.7}}, "ground_state": {"method": "r²SCAN+rVV10", "program": "our DFT code", "energy_above_hull_meV_per_atom": 8, "magnetic_order": "antiferromagnetic"}, "notes_on_the_results": {"notes": ["The remaining notes are on the crystal's structure and ground state.", "The crystal's relaxation began in space group P-1 with 11 atoms in the primitive cell, and ended within 0.03 Å of the higher symmetry of space group C2/m."]}, "run_times": {"this_property": ["Our DFT code, r²SCAN+rVV10 single point with Bader charges (22 atoms, 208 k-points, spin-polarised): 82 s on 16 vCPUs (AMD EPYC)."]}}